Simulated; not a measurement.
{"formula": "Ti6ZnTe2", "space_group": "P-62m", "property": "electric field gradients and quadrupole couplings", "method": {"name": "r²SCAN", "program": "dft", "known_error": "In our tests on 74 crystals, 83 quadrupole couplings of various elements lay typically 10% from the measured ones, and within 25% four times in five, though small ones can be far off."}, "notes": ["The gradients are for atoms at rest. Vzz is the tensor's principal value of largest size. A coupling is the size of eQVzz/h, for the isotope's tabulated quadrupole moment Q (Stone, IAEA, INDC(NDS)-0833, 2021). A site's number counts its element's sites in the structure's order.", "Spin–orbit coupling is left out, which can move the gradients at and beside Te. In our tests it moved some heavy elements' by next to nothing, and Bi's in Bi₂Se₃ by over half."], "caution": "Some of these results are doubtful; see the notes after them.", "structure": {"cell": {"a": 7.074, "c": 3.722}, "sites": [["Ti", "3f", 0.3992, 0, 0], ["Ti", "3g", 0.7621, 0, 0.5], ["Zn", "1a", 0, 0, 0], ["Te", "2d", "1/3", "2/3", 0.5]], "relaxed_in": "r²SCAN", "starting_structure": "a calculated one from the Open Quantum Materials Database"}, "values": {"sites": {"Ti1": {"Vzz_1e21_V_per_m2": -5.2, "asymmetry": 0.56, "isotope": "49Ti", "quadrupole_coupling_size_MHz": 31.1, "highest_NQR_line_MHz": 6.44}, "Ti2": {"Vzz_1e21_V_per_m2": 0.92, "asymmetry": 0.45, "isotope": "49Ti", "quadrupole_coupling_size_MHz": 5.52, "highest_NQR_line_MHz": 1.16}, "Zn": {"Vzz_1e21_V_per_m2": -4.44, "asymmetry": 0.0, "Vzz_axis": "along c", "isotope": "67Zn", "quadrupole_coupling_size_MHz": 13.1, "highest_NQR_line_MHz": 3.93}, "Te": {"Vzz_1e21_V_per_m2": -0.29, "asymmetry": 0.0}}}, "ground_state": {"method": "r²SCAN", "program": "dft", "energy_above_hull_meV_per_atom": 33, "magnetic_order": "none"}, "notes_on_the_results": {"notes": ["At Ti1, Ti2 and Te, a coarser mesh of k-points may change the gradient by up to a quarter, or by 0.04 × 10²¹ V/m² where it is small."]}, "run_times": {"this_property": ["r²SCAN single point with electric field gradients (9 atoms, 3,168 k-points): 23 s on 16 vCPUs (AMD EPYC).", "r²SCAN single point with electric field gradients (9 atoms, 1,377 k-points): 34 s on 4 vCPUs (AMD EPYC).", "Together these used 8.4 vCPU-minutes."]}}